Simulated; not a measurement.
{"formula": "SrCaCd2Pb2", "space_group": "P3m1", "property": "Bader charges", "method": {"name": "r²SCAN, with Bader's analysis of the density", "program": "our DFT code", "known_error": "In our tests on over 100 crystals, our DFT code's and VASP's mean charges of an element differed by 0.01 e in the median, and by about 0.3 e at most, in perchlorates, where our DFT code's match a calculation with all the electrons."}, "notes": ["A Bader charge is not an oxidation state: in a salt it's usually smaller, and in an alloy it also counts how the atoms share the space.", "Our own script averages the atoms' charges, and gives any maximum of the density on a bond between two like atoms of a non-metal or metalloid to those atoms.", "Electrons between the atoms, as in an electride, count as an atom's unless the density has a maximum there.", "The values leave out spin–orbit coupling."], "values": {"mean_charges_e": {"Sr": 1.35, "Ca": 1.38, "Cd": -0.31, "Pb": -1.05}, "mean_basin_volumes_Å3": {"Sr": 20.9, "Ca": 16.1, "Cd": 28.8, "Pb": 40.2}}, "structure": {"cell": {"a": 4.993, "c": 8.104}, "sites": [["Sr", "1a", 0, 0, 0], ["Ca", "1a", 0, 0, 0.4978], ["Cd", "1b", "1/3", "2/3", 0.3088], ["Cd", "1c", "2/3", "1/3", 0.7905], ["Pb", "1b", "1/3", "2/3", 0.6978], ["Pb", "1c", "2/3", "1/3", 0.2107]], "relaxed_in": "r²SCAN", "starting_structure": "a calculated one from the Open Quantum Materials Database"}, "ground_state": {"method": "r²SCAN", "program": "our DFT code", "energy_above_hull_meV_per_atom": 2, "magnetic_order": "none"}, "notes_on_the_results": {"notes": ["The remaining notes are on the crystal's structure and ground state.", "Spin–orbit coupling takes the ground state's density of states at the Fermi level from 0.09 to 0.13 per eV per atom."]}, "run_times": {"this_property": ["Our DFT code, r²SCAN single point with Bader charges (6 atoms, 600 k-points): 13 s on 4 vCPUs (AMD EPYC)."]}}